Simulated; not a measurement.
{"formula": "Al2CrCl8", "space_group": "Pca2_1", "property": "magnetic ground state among collinear orders", "method": {"name": "r²SCAN+U+rVV10 (U = 1 eV on Cr)", "program": "dft", "known_error": "On oxides and halides with a U in our tests, it told rightly whether a magnet has a net moment or is an antiferromagnet in 158 of 184, missed measured ordered moments by 0.3 μB on average, and gave an order to 10 of 11 that really have none. Its competing phases and elements may have used any of our builds. Put on one zero, their energies agreed within 0.13 meV per atom in nine of ten, but about one magnetic run in fifty ended in another state."}, "notes": ["The moments are spins alone, and a site's is that within a sphere whose radius is about 0.4 of its atom's shortest bond.", "In our tests on five chlorides and bromides, the gap in r²SCAN with a U was up to 1.5 eV too narrow."], "caution": "Some of these results are doubtful; see the notes after them.", "values": {"magnetic_order": "ferromagnetic", "kind_of_order_is_decided_in_this_method": false, "net_moment_μB_per_formula_unit": 4.0, "magnetisation_T": 0.17, "site_moments_μB": {"Cr": 3.47}, "list_of_orders": [{"order": "spins opposed in all of the Cr–Cr pairs at 5.98 Å, none at 7.33 Å and all at 7.92 Å", "energy_meV_per_magnetic_atom": -0.1}, {"order": "spins opposed in all of the Cr–Cr pairs at 5.98 Å, none at 7.33 Å and none at 7.92 Å", "energy_meV_per_magnetic_atom": -0.1}, {"order": "spins opposed in all of the Cr–Cr pairs at 5.98 Å, half at 7.33 Å and half at 7.92 Å", "energy_meV_per_magnetic_atom": 0.0}, {"order": "parallel spins", "energy_meV_per_magnetic_atom": 0}]}, "structure": {"cell": {"a": 14.808, "b": 5.983, "c": 12.67}, "sites": [["Al", "4a", 0.0099, 0.1192, 0], ["Al", "4a", 0.2388, 0.6255, 0.1822], ["Cr", "4a", 0.1257, 0.2528, 0.591], ["Cl", "4a", 0.0071, 0.4744, 0.0006], ["Cl", "4a", 0.0066, 0.0174, 0.66], ["Cl", "4a", 0.1233, 0.9892, 0.9227], ["Cl", "4a", 0.1166, 0.018, 0.436], ["Cl", "4a", 0.1253, 0.4982, 0.2602], ["Cl", "4a", 0.1346, 0.4879, 0.746], ["Cl", "4a", 0.2452, 0.4872, 0.5224], ["Cl", "4a", 0.2422, 0.9808, 0.182]], "relaxed_in": "r²SCAN+U+rVV10 (U = 1 eV on Cr)", "starting_structure": "a calculated one from the Materials Project"}, "ground_state": {"method": "r²SCAN+U+rVV10", "program": "dft", "energy_above_hull_meV_per_atom": 21}, "notes_on_the_results": {"notes": ["By their coarse meshes of k-points, the list's energies can be several meV off.", "The lowest orders that were compared lie within 1 meV per magnetic atom of each other, so in this method the crystal would order only below about 10 K, if at all, unless other pairs of spins couple more strongly.", "An estimate puts this formula's other structure higher. It rests on a stored DFT result in the DFT code's r²SCAN+U, shifted by a fit to the scale of the DFT code's r²SCAN+U+rVV10. Only the shift depends on a structure that a learned potential relaxed.", "The magnetic order is undecided, since the lowest states are too close to rank with confidence. One of them has opposed spins and no net moment, and the values are for another.", "No state is clearly lower than this one, of those found from 15 collinear starts. The list's distances and energies, per Cr, are from rougher runs with fewer k-points, on the structure relaxed from parallel spins. With the full k-points, and relaxed only where that promised a gain, the best other state lies 0.1 meV per Cr lower. That is so slight that parallel spins are shown by convention. In the rougher runs, an opposed order at 0.0 meV per Cr has a gap in r²SCAN+U+rVV10 that is 0.06 eV wider than parallel spins'. The list leaves out further states, from 0.0 up.", "The electrons with a U may settle in several states, and this is the lowest that a search found in this cell."]}}